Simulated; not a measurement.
{"formula": "BaMgAu2Al2", "space_group": "P-3m1", "property": "plasma frequency and Fermi velocity", "method": {"name": "r²SCAN", "program": "The DFT code and BoltzTraP2 26.3.1", "known_error": "In our tests on 28 metals, its plasma frequencies missed the measured ones by 13% in the median and were mostly too high, most of all in the magnets Fe and FeSn, at 1.7 and 2.6 times the measured."}, "notes": ["BoltzTraP2 interpolated the bands from 415 irreducible k-points. The sums over the Fermi surface are at 300 K, without spin–orbit coupling. The plasma frequency is Drude's, unscreened. All electrons are taken to have one mean free path λ, which isn't calculated. Correlations that make electrons heavier are left out."], "values": {"plasma_frequency_eV": 5.04, "rms_fermi_velocity_1e5_m_per_s": 8.05, "resistivity_times_mean_free_path_1e-16_ohm_m2": 16.8, "lowest_plasma_frequency_eV": 1.12, "highest_plasma_frequency_eV": 6.13, "resistivity_times_mean_free_path_along_best_axis_1e-16_ohm_m2": 11.5, "resistivity_times_mean_free_path_along_worst_axis_1e-16_ohm_m2": 228}, "structure": {"cell": {"a": 4.496, "c": 7.949}, "sites": [["Ba", "1a", 0, 0, 0], ["Mg", "1b", 0, 0, 0.5], ["Au", "2d", "1/3", "2/3", 0.3235], ["Al", "2d", "1/3", "2/3", 0.6739]], "relaxed_in": "r²SCAN", "starting_structure": "a calculated one from the Alexandria database"}, "ground_state": {"method": "r²SCAN", "program": "dft", "energy_above_hull_meV_per_atom": 0, "magnetic_order": "none"}, "notes_on_the_results": {"notes": ["The plasma frequency is 6.13 eV in the ab plane and 1.12 along c, with a root mean square of 5.04. On their own k-mesh, these sums have 0.35 states per eV and atom at the Fermi level.", "The resistivity times λ is 11.5 × 10⁻¹⁶ Ω m² in the ab plane and 228 along c, with a harmonic mean of 16.8."]}, "run_times": {"this_property": ["r²SCAN single point with band energies, 2 runs (6 atoms, 375 k-points): 12 s (bands at 76 k-points) and 20 s (bands at 202 k-points) on 4 vCPUs (AMD EPYC).", "r²SCAN single point with band energies, 3 runs (6 atoms, 375 k-points): from 8 s to 15 s (both of those: bands at 320 k-points) on 16 vCPUs (AMD EPYC), summing to 34 s.", "BoltzTraP2, band interpolation and Boltzmann transport, 3 runs (6 atoms, 5 bands): from 7 s (76 irreducible k-points) to 8 s (415 irreducible k-points) on 4 vCPUs (AMD EPYC), summing to 23 s.", "Together these used 13 vCPU-minutes."]}}